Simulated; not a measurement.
{"formula": "BaCa3Al8", "space_group": "R3m", "property": "optical response and colour of a metal", "method": {"name": "r²SCAN", "program": "dft", "known_error": "In our tests on 21 metals, its reflectance near 633 nm missed the measured one by 4 percentage points in the median, but by 19 to 28 in copper, TiN and AuAl₂, and in an earlier test by 38 in VN."}, "notes": ["The spectrum is that of independent particles, without local fields or spin–orbit coupling. The free electrons' damping isn't calculated, but taken as 0.1 eV. The transitions between bands are smeared by 0.1 eV, and their lifetimes, which would smooth peaks and dips, are left out.", "A reflectance is a flat surface's at normal incidence, and the colour is that of its mirror reflection in daylight. They and ε are means over polarisations. The film is free-standing and has that mean ε, and the sunlight is AM1.5G. The sphere is far smaller than the wavelength, and a value for a range is a mean over photon energy. The dip is the lowest clear local minimum from 390 to 750 nm, and its place is only rough.", "The lowest plasmon is taken as the first energy at which ε₁ rises through zero with an ε₂ under 2, or under 5 if that zero is sharp. The strongest peak of energy loss can lie far higher. Over 8 eV ε₁ often grazes zero, so the plasmon can be many eV wide, and another zero could have counted. Its energy hasn't been tested against measurement."], "structure": {"cell": {"a": 5.743, "c": 28.19}, "sites": [["Ba", "3a", 0, 0, 0], ["Ca", "3a", 0, 0, 0.1258], ["Ca", "3a", 0, 0, 0.5005], ["Ca", "3a", 0, 0, 0.6242], ["Al", "3a", 0, 0, 0.3127], ["Al", "3a", 0, 0, 0.8125], ["Al", "9b", 0.1658, 0.8342, 0.3988], ["Al", "9b", 0.1673, 0.8327, 0.8936]], "relaxed_in": "r²SCAN", "starting_structure": "a calculated one from the Alexandria database"}, "values": {"unscreened_plasma_energy_of_free_electrons_eV": 4.85, "least_unscreened_plasma_energy_over_polarisations_eV": 4.57, "polarisation_of_plasmon_and_onset": "none, as they are those of the mean ε", "lowest_plasmon_eV": 12.4, "interband_onset_eV": null, "reflectance_percent": {"450 nm": 60, "550 nm": 55, "633 nm": 61, "650 nm": 62}, "permittivity_at_633_nm": {"ε1": -7.5, "ε2": 18}, "dip_in_reflectance": {"wavelength_nm": 530, "reflectance_percent": 55}, "interband_ε2": {"0.5 eV": 93, "0.75 eV": 47, "1 eV": 29, "1.25 eV": 19, "1.5 eV": 27, "2 eV": 17, "3 eV": 12, "5 eV": 4.7}, "plasmonic_quality_−ε1/ε2_at_633_nm": 0.42, "colour_CIELAB": {"L*": 80, "a*": 4, "b*": -2, "C*": 4}, "sunlight_absorbed_by_an_opaque_piece_percent": 34, "daylight_through_a_10_nm_film_percent": 25, "width_of_hyperbolic_range_eV": 0.0, "absorption_of_a_small_sphere_in_water_um2_per_um3": {"400 to 700 nm": 17, "700 to 1350 nm": 5.1}, "mean_interband_ε2_from_800_to_2500_nm": 38}, "ground_state": {"method": "r²SCAN", "program": "dft", "energy_above_hull_meV_per_atom": 45, "magnetic_order": "none"}, "notes_on_the_results": {"notes": ["The free electrons' plasma energy is 4.85 eV (5.0 across c and 4.6 along c). With the transitions between bands, the lowest plasmon lies at 12.40 eV, where the mean ε₁ rises through zero and ε₂, with the free electrons' part, is 0.15.", "Up to 8 eV, the mean ε₂ of the transitions between bands has a local peak of 28 at 1.5 eV. It is already over 1 at 0.3 eV, the lowest energy that is looked at, so no onset is given. A clear window, in which it stays under 1 just above the plasmon, is looked for only where the plasmon lies under 5 eV.", "The absorption of a small sphere of it in water has no strong, clear peak between 0.5 and 5 eV, but rises to 83 μm² per μm³ by 5 eV. The sphere's plasmon needs ε₁ near −3.5 and a small ε₂."]}, "run_times": {"this_property": ["r²SCAN single point with independent-particle optics (12 atoms, 256 k-points, 132 bands, k·p interpolation between the k-points): 85 s on 4 vCPUs (AMD EPYC)."]}}